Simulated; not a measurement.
{"formula": "Na6Cl5F", "space_group": "C2/m", "property": "refractive index and optical absorption", "method": {"name": "r²SCAN by independent particles, moved to HSE06's gap, without excitons, local fields, phonons or spin–orbit coupling", "program": "dft", "known_error": "In our tests on 54 crystals with direct gaps over 1.2 eV, it missed the refractive index measured below the gap by 3% on average, while Abbe numbers were about a quarter too high, and absorption near the edge was often only half the measured."}, "notes": ["The onsets rest on HSE06's gap, which is too narrow in such halides, and leave out excitons, which lower a real edge and so take back part of that error. In our tests on five, that gap lay from 1.5 eV under the measured edge of absorption to 0.3 above it.", "The remaining notes are on the crystal's structure and ground state.", "The gap of a halide in r²SCAN is typically 25 to 35% too narrow, by our tests."], "structure": {"cell": {"a": 6.701, "b": 11.607, "c": 6.678, "beta": 109.54}, "sites": [["Na", "4i", 0.2735, 0, 0.7312], ["Na", "8j", 0.2337, 0.3458, 0.7375], ["Cl", "2a", 0, 0, 0], ["Cl", "4g", 0, 0.3322, 0], ["Cl", "4h", 0, 0.167, 0.5], ["F", "2d", 0, 0.5, 0.5]], "relaxed_in": "r²SCAN", "starting_structure": "a calculated one from the Alexandria database"}, "values": {"refractive_index_at_long_wavelengths": 1.56, "electronic_permittivity": 2.43, "refractive_index_at_589_nm": 1.57, "birefringence_at_long_wavelengths": 0.0, "birefringence_at_589_nm": 0.0, "abbe_number": 51, "onset_of_direct_absorption_at_1_per_μm_eV": 6.39, "onset_above_band_gap_eV": 0.05, "onset_of_direct_absorption_at_10_per_μm_eV": 7.39, "direct_absorption_at_589_nm_per_μm": 0, "efficiency_of_an_ideal_solar_cell_0.5_μm_thick_by_direct_absorption_percent": 0.0}, "ground_state": {"method": "r²SCAN", "program": "dft", "energy_above_hull_meV_per_atom": 43, "magnetic_order": "none"}, "notes_on_the_results": {"notes": ["Every transition is moved up by 0.65 eV, which makes the least direct gap 6.34 eV, as in HSE06. That is also its band gap.", "The transition across r²SCAN's least direct gap, at Γ, is allowed: its Kane energy 2|p|²/m is 3.17 eV, as a mean over polarisations. That is summed over the 2 transitions within about 0.03 eV of the lowest. Another strong transition lies only 0.10 eV higher, and isn't counted.", "Some polarisation reaches 1 per μm at 6.36 eV, and at 6.45 eV all of them do, a spread of 0.09 eV. The first polarisation lies along a and the last perpendicular to the ab plane, 90° apart.", "Up to 13 eV, the mean ε₂, smoothed by 0.1 eV, has a peak of 4.3 at 10.3 eV."]}, "run_times": {"this_property": ["HSE06 single point with band energies (12 atoms, 3×3×3 k-mesh, bands at 5 k-points): 10 s on 16 vCPUs (Intel Xeon).", "r²SCAN single point with independent-particle optics (12 atoms, 80 k-points, 99 bands, k·p interpolation between the k-points): 1.9 min on 4 vCPUs (Intel Xeon).", "r²SCAN single point with independent-particle optics (12 atoms, 80 k-points, 1 k-point for the optics, 31 empty bands): 33 s on 4 vCPUs (Intel Xeon).", "Together these used 12 vCPU-minutes."]}}